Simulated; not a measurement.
{"formula": "Mg30NiTiO32", "space_group": "P4/mmm", "property": "band gap", "method": {"name": "HSE06, without phonons or spin–orbit coupling", "program": "dft", "known_error": "In our tests on 44 magnetic insulators of 3d metals, HSE06 missed the measured gap, mostly an edge of absorption, by 0.7 eV on average, and was usually too wide."}, "notes": ["Whether the gap is direct is left open, since the calculated cell is nearly 32 copies of a smaller one, whose bands it folds together.", "HSE06 can hold up moments and open a false gap in a compound that is really a metal, as many with one d electron or a mixed valence are.", "The remaining notes are on the crystal's structure and ground state.", "r²SCAN+U can choose the wrong magnetic order, or give one to a crystal that really has none."], "caution": "The crystal's structure or ground state is in some doubt; see the notes after the results.", "values": {"band_gap_eV": 2.21, "gap_type": null, "least_direct_gap_eV": null, "sizes_of_the_largest_moments_within_atomic_spheres_μB": {"Ni": 0.95, "Ti": 0.67}}, "structure": {"cell": {"a": 8.411, "c": 8.478}, "sites": [["Mg", "1a", 0, 0, 0], ["Mg", "1b", 0, 0, 0.5], ["Mg", "2e", 0, 0.5, 0.5], ["Mg", "2f", 0, 0.5, 0], ["Mg", "4j", 0.2518, 0.2518, 0], ["Mg", "4k", 0.2487, 0.2487, 0.5], ["Mg", "8s", 0.2501, 0, 0.2491], ["Mg", "8t", 0.2493, 0.5, 0.2453], ["Ni", "1c", 0.5, 0.5, 0], ["Ti", "1d", 0.5, 0.5, 0.5], ["O", "2g", 0, 0, 0.2505], ["O", "2h", 0.5, 0.5, 0.2725], ["O", "4i", 0, 0.5, 0.2512], ["O", "4l", 0.2492, 0, 0], ["O", "4m", 0.2497, 0, 0.5], ["O", "4n", 0.2426, 0.5, 0], ["O", "4o", 0.2477, 0.5, 0.5], ["O", "8r", 0.2508, 0.2508, 0.2501]], "relaxed_in": "r²SCAN+U (U = 2.4 eV on Ni and 1.4 eV on Ti)", "starting_structure": "a calculated one from the Materials Project"}, "ground_state": {"method": "r²SCAN+U", "program": "dft", "energy_above_hull_meV_per_atom": 49, "band_gap_eV": 0.99, "magnetic_order": "ferrimagnetic"}, "notes_on_the_results": {"notes": ["The remaining notes are on the crystal's structure and ground state.", "The lowest calculated mixture of competing phases rests on the fitted energy of Ni, with which that metal's compounds are usually off by 0.1 eV for each of its atoms, and seldom by over 0.3. Alloys and other metal-rich compounds of Ni are left out in r²SCAN+U, and one of them might lower the mixture."]}, "run_times": {"this_property": ["HSE06 single point with band energies (64 atoms, 8 k-points, bands at 4 k-points, spin-polarised): 85 s on 32 vCPUs (Intel Xeon)."]}}